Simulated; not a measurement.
{"formula": "Cs2ThF6", "space_group": "Immm", "property": "refractive index and optical absorption", "method": {"name": "r²SCAN by independent particles, moved to HSE06's gap, without excitons, local fields, phonons or spin–orbit coupling", "program": "dft", "known_error": "In our tests on 54 crystals with direct gaps over 1.2 eV, it missed the refractive index measured below the gap by 3% on average, while Abbe numbers were about a quarter too high, and absorption near the edge was often only half the measured."}, "notes": ["The onsets rest on HSE06's gap, which is too narrow in such halides, and leave out excitons, which lower a real edge and so take back part of that error. In our tests on five, that gap lay from 1.5 eV under the measured edge of absorption to 0.3 above it.", "Coordinates of k are in the reciprocal axes of the conventional cell.", "The remaining notes are on the crystal's structure and ground state.", "The gap of a halide in r²SCAN is typically 25 to 35% too narrow, by our tests.", "With spin–orbit coupling a gap in r²SCAN is usually too narrow, so it needn't be nearer the real one than the gap without."], "caution": "Some of these results are doubtful; see the notes after them.", "structure": {"cell": {"a": 4.213, "b": 6.904, "c": 13.475}, "sites": [["Cs", "4i", 0, 0, 0.3332], ["Th", "2a", 0, 0, 0], ["F", "4h", 0, 0.3194, 0.5], ["F", "8l", 0, 0.2028, 0.1324]], "relaxed_in": "r²SCAN", "starting_structure": "a calculated one, made by putting other elements into a structure from the Materials Project or the Crystallography Open Database and relaxing it with the learned potential PET-OMat"}, "values": {"refractive_index_at_long_wavelengths": 1.5, "electronic_permittivity": 2.25, "refractive_index_at_589_nm": 1.51, "refractive_index_at_589_nm_by_polarisation": {"along a": 1.5, "along b": 1.51, "along c": 1.51}, "birefringence_at_long_wavelengths": 0.011, "birefringence_at_589_nm": 0.012, "abbe_number": 85, "onset_of_direct_absorption_at_1_per_μm_eV": 9.0, "onset_above_band_gap_eV": 0.47, "onset_of_direct_absorption_at_10_per_μm_eV": 9.27, "direct_absorption_at_589_nm_per_μm": 0, "efficiency_of_an_ideal_solar_cell_0.5_μm_thick_by_direct_absorption_percent": 0.0}, "measured": ["Measured on Cs2ThF6 (phase not stated): refractive index 1.5 (at 589 nm, least principal value).", "Measured on Cs2ThF6 (phase not stated): refractive index 1.506 (at 589 nm, greatest principal value)."], "ground_state": {"method": "r²SCAN", "program": "dft", "energy_above_hull_meV_per_atom": 18, "magnetic_order": "none"}, "notes_on_the_results": {"notes": ["Every transition is moved up by 1.33 eV, which makes the least direct gap 8.69 eV, as in HSE06. The band gap in HSE06 is 8.53 eV, and without phonons nothing is absorbed between the two.", "The transition across r²SCAN's least direct gap, at a point near k = (0.51, 0.02, 0.02), is forbidden or nearly so: its Kane energy 2|p|²/m is under 0.01 eV. The first transition at that point whose mean Kane energy is 1 eV or more lies 0.90 eV higher.", "Direct absorption that is under 1 per μm, but can still matter in a thick piece, begins at the least direct gap of 8.69 eV.", "Some polarisation reaches 1 per μm at 8.91 eV, and at 9.07 eV all of them do, a spread of 0.16 eV. By axis, it is first reached at 9.07 eV along a, 9.00 eV along b and 8.91 eV along c.", "Up to 16 eV, the mean ε₂, smoothed by 0.1 eV, has peaks of 1.8 at 9.6 eV, 3.2 at 12.0 eV and 2.7 at 14.4 eV.", "Spin–orbit coupling, which is left out, narrows the least direct gap by 0.15 eV, and may move the onsets by as much.", "The remaining notes are on the crystal's structure and ground state.", "The crystal lies 18 meV per atom above another structure of this formula, one built by analogy with a form of Rb₂ThF₆, in space group P-62m."]}, "run_times": {"this_property": ["HSE06 single point with band energies (9 atoms, 36 k-points, bands at 4 k-points): 14 s on 16 vCPUs (Intel Xeon).", "r²SCAN single point with independent-particle optics (9 atoms, 96 k-points, 48-point k-mesh for the optics, 92 bands, k·p interpolation between the k-points): 74 s on 4 vCPUs (AMD EPYC).", "r²SCAN single point with independent-particle optics (9 atoms, 96 k-points, 1 k-point for the optics, 39 empty bands): 12 s on 4 vCPUs (AMD EPYC).", "Together these used 9.5 vCPU-minutes."]}}